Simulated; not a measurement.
{"formula": "OsAl2", "space_group": "I4/mmm", "property": "relaxed structure and ground state", "method": {"name": "B3LYP", "program": "dft", "in_general": "The crystal is relaxed with density functional theory in a plane-wave PAW code, using B3LYP, a hybrid functional that was fitted to molecules, with a fifth of exact exchange, with spin. DFT starts from a learned potential's guess (PET-MAD or PET-OMat) where that lies near the starting structure, and from the starting structure too where the guess goes far. A few collinear magnetic orders are tried wherever a moment survives, and the relaxation keeps the starting symmetry unless such an order lowers it. All this is at 0 K, for perfectly ordered crystals, without zero-point energy, spin–orbit coupling, a Hubbard U or long-range dispersion forces. Here r²SCAN relaxes each crystal first and searches its magnetic orders. B3LYP then relaxes it again on a coarser k-mesh, and its energy is corrected to the usual mesh by the change that r²SCAN shows between the two. In HSE06, where we tested it, that leaves an error of about 2 meV per atom in an insulator, and up to 20 in a metal. Where both functionals give a crystal no moments and a gap of over 0.15 eV, and r²SCAN shows that the coarser mesh displaces its structure, that is corrected in the same way."}, "structure": {"cell": {"a": 3.188, "c": 8.312}, "sites": [["Os", "2a", 0, 0, 0], ["Al", "4e", 0, 0, 0.3391]], "relaxed_in": "B3LYP", "starting_structure": "a calculated one from the Materials Project", "before_relaxation": {"space_group": "I4/mmm", "cell": {"a": 3.155, "c": 8.303}, "sites": [["Os", "2a", 0, 0, 0], ["Al", "4e", 0, 0, 0.3387]]}}, "values": {"volume_Å3_per_atom": 14.08, "density_g_per_cm3": 9.6, "formation_energy_eV_per_atom": -0.787, "band_gap_eV": 1.32, "least_direct_gap_eV": 2.32, "magnetic_order": "none"}, "notes_on_the_results": {"notes": ["Relaxed OsAl₂: space group I4/mmm, 3 atoms in the primitive cell, 14.08 Å³ per atom, 9.60 g/cm³", "Neighbours: Os has 10 Al (8 at 2.62 and 2 at 2.82 Å). Al has 5 Os (4 at 2.62 and 1 at 2.82 Å) and 5 Al (1 at 2.68 and 4 at 2.70 Å). The shortest Os–Os distance is 3.19 Å.", "Formation energy: −0.787 eV per atom, from hcp Os (space group P6_3/mmc) and fcc Al (space group Fm-3m).", "Magnetism: no moments. No lower state with moments came from a search in r²SCAN, or from a start with high spins in B3LYP.", "r²SCAN had relaxed the crystal to 13.80 Å³ per atom.", "Band gap (B3LYP): 1.32 eV, indirect, from a point near k = (0.22, 0.22, 0) to a point near k = (0.31, 0.31, 1). The least direct gap is 2.32 eV, at a point near k = (0.5, 0.35, 0.5). On this structure r²SCAN's gap is 0.42 eV, and its least direct gap is 1.38 eV. Here k is in the reciprocal axes of the conventional cell."]}, "run_times": {"this_calculation": ["r²SCAN single point, 5 runs (3 atoms): from 3 s (864 k-points) to 10 s (1,152 k-points) on 4 vCPUs (Intel Xeon), summing to 29 s.", "r²SCAN relaxation (3 atoms, 512 k-points, 6 steps): 5 s on 4 vCPUs (Intel Xeon).", "B3LYP single point, 3 runs (3 atoms): from 8 s (243 k-points, spin-polarised) to 9 s (432 k-points) on 16 vCPUs (Intel Xeon), summing to 26 s.", "B3LYP single point (3 atoms, 243 k-points, spin-polarised): 17 s on 16 vCPUs (Intel Xeon).", "B3LYP relaxation (3 atoms, 243 k-points, 6 steps): 9 s on 16 vCPUs (AMD EPYC).", "r²SCAN single point with band energies, 3 runs (3 atoms, 512 k-points): from 5 s (bands at 47 k-points) to 8 s (bands at 286 k-points) on 4 vCPUs (Intel Xeon), summing to 18 s.", "B3LYP single point with band energies (3 atoms, 432 k-points, bands at 6 k-points): 10 s on 16 vCPUs (Intel Xeon).", "Together these used 20 vCPU-minutes."]}}